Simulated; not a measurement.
{"formula": "TlAgO2", "space_group": "R-3m", "property": "surface energy and work function", "of": {"face": "(1 0 -1 1)", "termination": "half a plane of Tl, with O at 1.15 Å beneath it as cut"}, "method": {"name": "r²SCAN on a slab", "program": "dft", "known_error": "In our r²SCAN tests, work functions were 0.2 eV too low on average and up to 0.7 (37 faces of 16 crystals), and five elements' mean surface energies within 21% of measurement; compounds' are untested."}, "notes": ["The surface stress is rough: in our test on one face of a metal, it went from 0.8 to 1.9 N/m with the mesh and the thickness.", "The cut leaves half of one plane on each side, and a face that ends in a whole plane can have very different values.", "The cut breaks 13.5 Tl–O (2.28 Å) bonds per nm², for the two new faces together.", "The slab is bare and stoichiometric. A learned potential (PET-OMat) chose its cut and starting positions, from which r²SCAN relaxed it. A reconstruction may have been missed, and no other thickness was tried.", "The values leave out spin–orbit coupling.", "The remaining notes are on the crystal's structure and ground state.", "r²SCAN puts Cu's and Ag's filled d levels too high, so such a compound's gap is typically 0.8 to 1.5 eV too narrow, and can close."], "caution": "Some of these results are doubtful; see the notes after them.", "values": {"surface_energy_J_per_m2": 1.02, "work_function_eV": 4.98, "tensile_surface_stress_averaged_over_directions_N_per_m": -0.4, "outer_atoms_move_out_from_slab_middle_A": {"Tl": -0.75}}, "structure": {"cell": {"a": 3.427, "c": 19.199}, "sites": [["Tl", "3a", 0, 0, 0], ["Ag", "3b", 0, 0, 0.5], ["O", "6c", 0, 0, 0.3921]], "relaxed_in": "r²SCAN", "starting_structure": "a calculated one from the Materials Cloud three-dimensional crystals database, as copied in the data set Massive Atomic Diversity", "slab": {"atoms": 40, "thickness_A": 14.7, "surface_cell": {"a": 6.7, "b": 6.85, "gamma": 75.2}}}, "ground_state": {"method": "r²SCAN", "program": "dft", "energy_above_hull_meV_per_atom": 0, "magnetic_order": "none"}, "notes_on_the_results": {"notes": ["Relaxing moves Tl atoms by up to 1.1 Å, so the values are of a face that has rearranged, and may no longer end as it was cut.", "Another cut of this face gives 0.94 J/m²."]}, "run_times": {"this_property": ["The learned potential PET-OMat, first guess at the structure, which DFT may not use (4 atoms): 13 s on 4 vCPUs (AMD EPYC).", "The learned potential PET-OMat, screening and relaxations of candidate slabs, 3 runs (at most 112 atoms): from 52 s (1 face) to 3.2 min (12 faces) on 16 vCPUs (AMD EPYC), summing to 5.2 min.", "r²SCAN relaxation in a fixed cell, 4 runs (cell with vacuum): from 28 s (16 atoms, 77 k-points, 4 steps) to 3.0 min (40 atoms, 36 k-points, 5 steps) on 16 vCPUs (Intel Xeon), summing to 6.7 min.", "r²SCAN single point, 6 runs: from 20 s (24 atoms, 144 k-points, cell with vacuum) to 3.5 min (40 atoms, 72 k-points, cell with vacuum) on 16 vCPUs, summing to 8.0 min.", "r²SCAN single point (4 atoms, 3,312 k-points): 36 s on 4 vCPUs (Intel Xeon).", "r²SCAN single point with band energies (40 atoms, 72 k-points, bands at 20 k-points, cell with vacuum): 2.8 min on 16 vCPUs (Intel Xeon).", "Together these used 6.1 vCPU-hours.", "These runs were for 4 cuts of its faces together."]}}